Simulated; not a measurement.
{"step": "SiH3CH3* → CH3* + SiH3*", "covered_by": "Si*, 20 in the cell, or 12.6 a nm²", "face": "MnP-type RhSi(011)", "about": "Part of a network of reactions for the thermal atomic layer deposition of RhSi on itself. The slab was cut from the crystal at rev-vdW-DF2's lattice (a = 5.570, b = 3.107, c = 6.393 Å), and is 7.0 Å thick, with its lowest 50% of atoms held and Si outermost. In rev-vdW-DF2 it had the lowest surface energy of 38 endings of 9 low-index faces that aren't polar, each in its smallest cell, at chemical potentials midway between those of the film's equilibria with its two neighbouring solids. In rev-vdW-DF2's tests of this slab with Cl, CO and an adatom, a finer k-mesh than the energies' moved an energy of adsorption by up to 0.02 eV (1.2%), and more held layers by 0.05 eV (3.8%), where the percentages are of those energies' mean size. The film is taken to be this form of the crystal, though it may grow in another, or be amorphous.", "method": "Plane-wave PAW DFT in our DFT code. rev-vdW-DF2 made the structures and vibrations, from starts that learned potentials proposed, and r²SCAN+rVV10, optB88-vdW and RPBE are single points on those structures. optB88-vdW is close kin to rev-vdW-DF2, so their agreement shows little. RPBE has no dispersion, so it binds large fragments too weakly, to the slab and to each other. A star marks what is adsorbed. Energies are electronic, with no zero-point energy unless they say so. PET-MAD ran with D3 dispersion. The slab is Rh48Si48, with its lowest 48 atoms held, in a cell of 1.58 nm² by 27.5 Å, with a dipole correction. Its k-mesh is 2×2 shifted for structures and 2×2 shifted for energies, which are extrapolated from a Gaussian smearing of 0.2 eV. Each energy had a search for lower electronic states. rev-vdW-DF2's also tested for a magnet, and the other methods have spin only where it found one. In a bond or a structure the slab's atoms are marked (s) and the layer's (l), and z is from the slab's highest atom under the layer alone. Atoms count as bonded within 1.22 times the sum of their covalent radii plus 0.1 Å, and hollows of different stacking aren't told apart. Wavenumbers are with the slab held still, so by the reduced mass the stretch of a bond to one of its atoms is too low, by up to about half where that atom is much the lighter. The layer is held still too, so the stretch of a heavy atom's bond to one of its light atoms can be several times too low. The layer serves as the surface. Its atoms stay near their places in the lowest arrangement found in which all touch the slab, and none of the slab's moves by over about 1.8 Å. Each energy is taken against that layer alone. Whatever the equation names is added to the whole layer. Whether such a layer would form, or last at a process's temperature, isn't tested here. Each reactant and product is at its lowest found, in a cell of its own with the whole layer. But SiH3CH3* was sought by landing the free molecule, so a lower form may lie behind a barrier. A path may pass through such a form, and the values still count from the given one.", "the_layer_alone_in_rev-vdW-DF2": {"copies_by_their_bonds": {"Si to 2 Rh and 1 Si": 8, "Si to 1 Rh and 1 Si": 7, "Si to 1 Si": 3, "Si to 2 Rh": 1, "Si to 1 Rh and 2 Si": 1}, "contacts_of_bonding_length_between_copies": {"Si–Si": 27}}, "search": "The learned potential PET-MAD began 18 scans and 40 guesses with the bonds half made, and refined the lowest. DFT tried 3 of its lowest paths, and a lower one may exist. Moves between sites are taken to be faster than the step.", "known_errors": ["Against 15 barriers of small molecules on Ru, Rh, Ir and NiAl, derived from measurements (three are those of functionals that match molecular beams, one of them RPBE), the mean absolute error was 0.41 eV (46% of the mean size) in rev-vdW-DF2, 0.50 (55%) in r²SCAN+rVV10, 0.35 (39%) in optB88-vdW and 0.16 (18%) in RPBE. On average rev-vdW-DF2 put the 7 from the gas 0.56 eV (77%) too low, the 5 splittings on the surface 0.29 eV (31%) too low and the 3 recombinations 0.28 eV (22%) too high. In rev-vdW-DF2, 29 differences between them of over 0.2 eV (0.87 on average) were 58% off, and 86% had the right sign. So rev-vdW-DF2 missed our pass mark (0.2 eV and 25%, with differences under 50% off and 85% right in sign). RPBE met it. Trends between faces are barely tested. No measured case had a halogen, a precursor or a large ligand, or was on Mo or a silicide.", "That check is of clean faces. Among spectators only two values were checked, water's binding among O on Ru and CO's barrier to burning among O on Rh (with 0.44 of a layer, against the measured 0.5), and the mean absolute error was 0.18 eV (20% of the mean size) in rev-vdW-DF2, 0.33 (37%) in r²SCAN+rVV10, 0.18 (21%) in optB88-vdW and 0.27 (30%) in RPBE. These are too few for a pass.", "A lower arrangement may exist. A fragment that is no step's reactant has seldom had such a start.", "Of 161 random states and tops on covered faces, a search twice as long from another seed found one lower by over 0.1 eV for 29 (18%), by 1.12 eV at most, and only a higher one for 25. It found one for 1 of the 2 that had none.", "In 14 random cases with no spin in the narrower cells, VASP's r²SCAN+rVV10 gave the saddles' heights over their two ends within 0.008 eV of this program's on average (1.0% of their mean size), and 0.04 eV at worst."], "outcome": "The top is a saddle that was converged on DFT's forces, with a negative curvature along its mode. DFT relaxations from its two sides gave the structures before and after it. Those could stop at 0.05 eV/Å, so either may be a shelf and no true minimum.", "top_above_the_reactants_eV": {"covered": {"rev-vdW-DF2": 1.58, "r²SCAN+rVV10": 1.66, "optB88-vdW": 1.66, "RPBE": 1.77, "range": "0.19 eV, 11% of their mean size (0.08 eV without RPBE)"}}, "top_above_the_free_molecule_eV": {"covered": {"rev-vdW-DF2": 1.23, "r²SCAN+rVV10": 1.32, "optB88-vdW": 1.23, "RPBE": 1.94, "range": "0.71 eV, 50% of their mean size (0.09 eV without RPBE)", "signs": "agree"}}, "top_above_the_products_eV": {"covered": {"rev-vdW-DF2": 2.36, "r²SCAN+rVV10": 2.64, "optB88-vdW": 2.4, "RPBE": 2.52, "range": "0.28 eV, 11% of their mean size (0.28 eV without RPBE)"}}, "reaction_energy_eV": {"covered": {"rev-vdW-DF2": -0.78, "r²SCAN+rVV10": -0.98, "optB88-vdW": -0.74, "RPBE": -0.75, "range": "0.24 eV, 30% of their mean size (0.24 eV without RPBE)", "signs": "agree"}, "clean": {"rev-vdW-DF2": -1.06, "r²SCAN+rVV10": -1.17, "optB88-vdW": -1.02, "RPBE": -0.95}}, "rates": {"about": "By transition-state theory, at kT/h over the highest in free energy of the top and the two sides, with no tunnelling, diffusion or count of equivalent paths. Where two fragments meet, a constant is per site, and is to be multiplied by both coverages. The adsorbate's atoms vibrate harmonically on a rigid slab, with imaginary modes and those under 50 cm⁻¹ raised to that, which understates the entropy of what is loosely bound. They leave out the layer's own vibrations and the entropy of its arrangements.", "°C": [200, 300, 400], "forward": {"rev-vdW-DF2_zero_point_change_to_the_top_eV": -0.04, "rev-vdW-DF2_prefactor_over_the_top_at_300_°C_per_s": "1.9e+11", "log10_rate_constant_per_s": {"rev-vdW-DF2": [-5.1, -2.3, -0.3], "r²SCAN+rVV10": [-6.0, -3.0, -0.9], "optB88-vdW": [-6.0, -3.0, -0.9], "RPBE": [-7.3, -4.0, -1.7], "range": [2.2, 1.7, 1.4], "range_without_RPBE": [0.9, 0.7, 0.6]}}, "backward": {"rev-vdW-DF2_zero_point_change_to_the_top_eV": -0.01, "rev-vdW-DF2_prefactor_over_the_top_at_300_°C_per_s": "6.0e+11", "log10_rate_constant_per_s": {"rev-vdW-DF2": [-13.2, -8.9, -5.8], "r²SCAN+rVV10": [-16.3, -11.4, -7.9], "optB88-vdW": [-13.7, -9.2, -6.1], "RPBE": [-15.0, -10.3, -7.0], "range": [3.1, 2.5, 2.1], "range_without_RPBE": [3.1, 2.5, 2.1]}}, "from_the_gas": {"about": "Of an ideal gas that is trapped at every collision, and then either leaves or takes this step, on 15 sites a nm².", "collisions_per_site_and_s_at_10_Pa": [12000.0, 11000.0, 10000.0], "log10_chance_per_collision": {"rev-vdW-DF2": [-16.8, -14.3, -12.6], "r²SCAN+rVV10": [-17.7, -15.1, -13.3], "optB88-vdW": [-16.8, -14.4, -12.6], "RPBE": [-24.4, -20.6, -18.0], "range": [7.6, 6.3, 5.4], "range_without_RPBE": [0.9, 0.8, 0.7]}}}, "in_rev-vdW-DF2": {"apart": {"SiH3CH3*": "no bond to the slab", "CH3*": "C to 1 Si", "SiH3*": "Si to 1 Si"}, "along_the_path": {"before": {"eV_against_the_top_on_the_structures_mesh": -1.53, "parting_C1–Si5_Å": 1.88, "bonded": "no bond to the slab"}, "top": {"eV_against_the_top_on_the_structures_mesh": 0.0, "parting_C1–Si5_Å": 2.25, "bonded": "C to 1 Si; Si to 1 Si"}, "after": {"eV_against_the_top_on_the_structures_mesh": -1.9, "parting_C1–Si5_Å": 3.43, "bonded": "C to 1 Si; Si to 1 Si"}}, "at_the_top": {"bonds_to_the_slab_Å": {"C1–Si(l)": [2.28], "Si5–Si(l)": [2.43]}, "own_bonds_Å": {"C1–H2": 1.1, "C1–H3": 1.1, "C1–H4": 1.1, "C1–Si5": 2.25, "Si5–H6": 1.51, "Si5–H7": 1.5, "Si5–H8": 1.49}, "bader_charge_e": -0.07, "bader_charges_e": {"C1": -0.53, "H2": 0.04, "H3": 0.04, "H4": 0.04, "Si5": 2.27, "H6": -0.64, "H7": -0.65, "H8": -0.64}, "work_function_eV": {"the_layer_alone": 4.66, "with_it": 4.46}, "wavenumbers_cm-1": "329i 66 79 124 177 244 267 320 523 573 668 705 846 863 988 1131 1371 1383 2035 2112 2143 2936 3012 3070", "structure_Å": "C1 0.00 0.00 4.24; H2 0.58 0.40 5.09; H3 -0.59 0.84 3.84; H4 -0.67 -0.81 4.55; Si5 1.87 -1.18 3.79; H6 2.46 -2.29 2.96; H7 1.55 -1.83 5.10; H8 2.90 -0.11 3.99; Si(l) 0.57 -0.11 2.03"}}, "notes": ["SiH3CH3* is bound differently on the clean face (Si to 1 Rh; H to 1 Rh), so the two faces' values are of unlike states.", "SiH3CH3* is taken as it lands from the gas, with no full bond from its Si to the slab. A form with one may be much lower, and may be the one in which it lands on another face.", "In RPBE the reactant lies above the free molecule at this structure, so barriers and rates from that state mean little there."], "doubts": ["Some of these results are doubtful; see the notes after them."], "notes_on_the_results": {"doubts": ["In rev-vdW-DF2 1 of 5 starts of SiH3* on the clean face didn't stay as they were. The lowest of those became SiH2* + H*, 0.12 eV below the given state, which may be short-lived."]}, "run_times": ["a search for a fragment's layers with the learned potential PET-MAD (132 atoms): 6,828 s on 16 vCPUs (AMD EPYC).", "anneals by molecular dynamics, and relaxations with a learned potential, and not DFT (116 atoms): 104 s on one shared H100.", "relaxations with a learned potential, and not DFT (116 atoms): 1 s on one shared H100.", "rev-vdW-DF2 relaxation of a slab in our DFT code, 5 runs (116 atoms): 104 to 250 s each on 16 vCPUs (AMD EPYC, Intel Xeon).", "rev-vdW-DF2 single point on a slab in our DFT code, with a search for lower electronic states, 4 runs (116 to 124 atoms): 54 to 609 s each on 16 vCPUs (AMD EPYC, Intel Xeon).", "a search for a fragment's poses with the learned potential PET-MAD (124 atoms): 242 s on 16 vCPUs (AMD EPYC).", "a search for a step's saddles with the learned potential PET-MAD (124 atoms): 2,325 s on 16 vCPUs (AMD EPYC).", "rev-vdW-DF2 search for a saddle and its ends in our DFT code, with the learned potential PET-MAD choosing the steps (124 atoms): 3,313 s on 16 vCPUs (Intel Xeon).", "r²SCAN+rVV10 single point on a slab in our DFT code, with a search for lower electronic states, 2 runs (116 to 124 atoms): 153 to 245 s each on 16 vCPUs (AMD EPYC, Intel Xeon).", "optB88-vdW single point on a slab in our DFT code, with a search for lower electronic states, 2 runs (116 to 124 atoms): 109 to 114 s each on 16 vCPUs (Intel Xeon).", "RPBE single point on a slab in our DFT code, with a search for lower electronic states, 2 runs (116 to 124 atoms): 55 to 56 s each on 16 vCPUs (Intel Xeon).", "rev-vdW-DF2 force constants of an adsorbate by finite differences in our DFT code, 2 runs (124 atoms): 506 to 2,056 s each on 16 vCPUs (AMD EPYC, Intel Xeon)."]}